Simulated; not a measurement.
{"formula": "CaAgF4", "space_group": "I4_1/a", "property": "refractive index and optical absorption", "method": {"name": "r²SCAN by independent particles, moved to HSE06's gap, without excitons, local fields, phonons or spin–orbit coupling", "program": "dft", "known_error": "We have no test on magnets, and in our tests on 54 other crystals with direct gaps over 1.2 eV, it missed the refractive index measured below the gap by 3% on average."}, "notes": ["The onsets share the error of HSE06's gap. We have no test on such magnets, and in our tests on 44 magnetic insulators of 3d metals HSE06 missed the measured gap by 0.7 eV on average.", "Coordinates of k are in the reciprocal axes of the conventional cell.", "The remaining notes are on the crystal's structure and ground state.", "r²SCAN can choose the wrong magnetic order, or give one to a crystal that really has none."], "caution": "Some of these results are doubtful; see the notes after them.", "structure": {"origin_choice": 2, "cell": {"a": 5.746, "c": 9.853}, "sites": [["Ag", "4a", 0, 0.25, 0.125], ["Ca", "4b", 0, 0.25, 0.625], ["F", "16f", 0.1497, 0.073, 0.8292]], "relaxed_in": "r²SCAN", "starting_structure": "a calculated one from the Alexandria database"}, "values": {"refractive_index_at_long_wavelengths": 1.67, "electronic_permittivity": 2.8, "refractive_index_at_589_nm": 1.74, "refractive_index_at_589_nm_by_polarisation": {"across c": 1.81, "along c": 1.57}, "birefringence_at_long_wavelengths": 0.188, "birefringence_at_589_nm": 0.242, "abbe_number": 9.1, "onset_of_direct_absorption_at_1_per_μm_eV": 3.1, "onset_above_band_gap_eV": 0.07, "onset_of_direct_absorption_at_10_per_μm_eV": 3.1, "direct_absorption_at_589_nm_per_μm": 0, "efficiency_of_an_ideal_solar_cell_0.5_μm_thick_by_direct_absorption_percent": 1.4}, "ground_state": {"method": "r²SCAN", "program": "dft", "energy_above_hull_meV_per_atom": 86, "magnetic_order": "antiferromagnetic"}, "notes_on_the_results": {"notes": ["Every transition is moved up by 1.73 eV, which makes the least direct gap 3.10 eV, as in HSE06. The band gap in HSE06 is 3.03 eV, and without phonons nothing is absorbed between the two.", "The transition across r²SCAN's least direct gap, at the zone-boundary point k = (0.5, 0.5, 0.5), is weak: its Kane energy 2|p|²/m is 0.09 eV, as a mean over polarisations (0.13 across c and 0.00 along c). The first transition at that point whose mean Kane energy is 1 eV or more lies 3.03 eV higher. But absorption is strong just above that gap, so the transition across the least direct gap doesn't describe the edge.", "Up to 10 eV, the mean ε₂, smoothed by 0.1 eV, has peaks of 1.0 at 3.9 eV, 2.0 at 5.4 eV and 2.8 at 6.1 eV.", "Sunlight (AM1.5G) offers 1.7 mA/cm² above the band gap of 3.03 eV, of which a film 500 nm thick on a mirror, with no reflection at its front, absorbs 0.6 by direct transitions. With only the radiative loss of a perfect absorber with that gap, a film's efficiency would be 1.4%. That is as uncertain as the absorption near the edge.", "The shift exceeds the gap that it corrects, so the strength of the absorption near the edge is uncertain. Where that absorption is strong, the index is uncertain too, even at long wavelengths. In a magnet one shift for all transitions is crude, and those within an ion's own shell, which colour many such crystals, are missing.", "The remaining notes are on the crystal's structure and ground state.", "The crystal lies 86 meV per atom above another structure of this formula, one built by analogy with a form of CaCuF₄, in space group I4/mcm.", "Without a U, the gap in r²SCAN of a compound with moments on an open d shell can be several times too narrow."]}, "run_times": {"this_property": ["HSE06 single point with band energies (12 atoms, 4×4×4 k-mesh, bands at 1 k-point, spin-polarised): 45 s on 16 vCPUs (AMD EPYC).", "r²SCAN single point with independent-particle optics (12 atoms, 245 k-points, 103 bands, k·p interpolation between the k-points, spin-polarised): 98 s on 4 vCPUs (AMD EPYC).", "r²SCAN single point with independent-particle optics (12 atoms, 245 k-points, 1 k-point for the optics, 26 empty bands, spin-polarised): 83 s on 4 vCPUs (AMD EPYC).", "Together these used 24 vCPU-minutes."]}}